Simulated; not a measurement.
{"formula": "KPbF3", "space_group": "P2_13", "property": "relaxed structure and formation energy", "method": {"name": "r²SCAN", "program": "dft", "known_error": "On oxides and halides in our tests, it missed measured formation enthalpies by 0.07 eV per atom and volumes by 1% on average. Its competing phases and elements may have used any of our builds. Put on one zero, their energies agreed within 0.13 meV per atom in nine of ten, but about one magnetic run in fifty ended in another state."}, "notes": ["A learned potential took the relaxation's first steps, and DFT finished it. No distortion of lower symmetry was looked for, except any that an order of spins or orbitals brings, so the crystal may be unstable against one.", "The values with spin–orbit coupling rest on a further run, with no atom moved. All the others leave it out. In our tests on four compounds of Pb, formation energies lay 0.12 eV per atom below measured enthalpies on average without the coupling, and 0.03 below with it.", "The hull is built from a list of measured and predicted phases of these elements, in the same method. Most of those were relaxed by a learned potential and then loosely by DFT, which in a few left the potential's cell as it was.", "Without spin–orbit coupling, which lowers free atoms of Tl, Pb, Bi and Po, the cohesive energy is too high.", "The formation energy is relative to bcc K, fcc Pb and F₂ molecules.", "Without spin–orbit coupling, the gap in r²SCAN of a halide of Tl or Pb is typically about 10% too narrow.", "With spin–orbit coupling a gap in r²SCAN is usually too narrow, so it needn't be nearer the real one than the gap without."], "structure": {"cell": {"a": 7.45}, "sites": [["K", "4a", 0.3743, 0.3743, 0.3743], ["Pb", "4a", 0.6542, 0.6542, 0.6542], ["F", "12b", 0.0295, 0.2753, 0.9035]], "relaxed_in": "r²SCAN", "before_relaxation": {"source": "a calculated one from the Alexandria database", "space_group": "P2_13", "cell": {"a": 7.542}, "sites": [["K", "4a", 0.3732, 0.3732, 0.3732], ["Pb", "4a", 0.654, 0.654, 0.654], ["F", "12b", 0.0359, 0.2729, 0.9026]]}}, "values": {"formation_energy_eV_per_atom": -2.672, "energy_above_hull_meV_per_atom": 42, "cohesive_energy_eV_per_atom": 3.93, "band_gap_eV": 4.63, "gap_is_direct": false, "least_direct_gap_eV": 4.91, "density_g_per_cm3": 4.87, "volume_Å3_per_atom": 20.68, "magnetic_order": "none", "formation_energy_with_spin_orbit_eV_per_atom": -2.599, "band_gap_with_spin_orbit_eV": 4.2, "least_direct_gap_with_spin_orbit_eV": 4.21, "dimensions_of_bonding": 3, "is_polar": false, "nearest_neighbours_Å": {"Pb–F": 2.37, "K–F": 2.62}, "neighbours": {"K": "6 F (3 at 2.62 and 3 at 2.72 Å)", "Pb": "6 F (3 at 2.37 and 3 at 2.56 Å) [PbF₆ octahedron, angles 81 to 109°]", "F": "2 Pb at 2.37 and 2.56 Å and 2 K at 2.62 and 2.72 Å"}, "shortest_distances_of_other_pairs_Å": {"K–Pb": 3.61}, "lowest_mixture_of_other_formulas": [{"formula": "PbF2", "space_group": "Fm-3m", "share_of_atoms": 0.6, "formation_energy_eV_per_atom": -2.557, "structure_is_from": "the Materials Project"}, {"formula": "KF", "space_group": "Fm-3m", "share_of_atoms": 0.4, "formation_energy_eV_per_atom": -2.929, "structure_is_from": "the Materials Project"}], "energy_above_that_mixture_meV_per_atom": 34}, "notes_on_the_results": {"notes": ["Through its 6 F, Pb shares corners with 6 Pb (Pb–F–Pb 138°). That count leaves out K.", "The crystal lies 42 meV per atom above another structure of this formula, one from our own calculations in space group R-3. That structure has a formation energy of −2.714 eV per atom and 19.3 Å³ per atom, and is listed with 10 atoms in its primitive cell. On its own mesh of k-points, that structure's gap is 4.7 eV in r²SCAN.", "No moments survive from a start with parallel spins.", "The band gap is indirect, from a point near k = (0.36, 0.01, 0) to a point near k = (0.42, 0.42, 0.42). The least direct gap lies at a point near k = (0.25, 0.25, 0.25). Here k is in the reciprocal axes of the conventional cell."]}, "run_times": {"relaxation_and_ground_state": ["The learned potential PET-MAD, first guess at the structure, which DFT may not use (20 atoms): 19 s on 4 vCPUs (Intel Xeon).", "r²SCAN single point, 3 runs (20 atoms): from 6 s (3×3×3 k-mesh) to 13 s (5×5×5 k-mesh) on 4 vCPUs (Intel Xeon), summing to 31 s.", "r²SCAN relaxation (20 atoms, 3×3×3 k-mesh, 6 steps): 16 s on 4 vCPUs (Intel Xeon).", "r²SCAN single point with band energies, 3 runs (20 atoms, 3×3×3 k-mesh): from 8 s (bands at 5 k-points) to 16 s (bands at 17 k-points) on 4 vCPUs (Intel Xeon), summing to 37 s.", "r²SCAN single point with band energies (20 atoms, 3×3×3 k-mesh, bands at 33 k-points): 7 s on 16 vCPUs (AMD EPYC).", "r²SCAN+SOC single point with band energies, 3 runs (20 atoms, 3×3×3 k-mesh): from 12 s (with a search for the band edges over many further k-points) to 21 s (bands at 10 k-points) on 16 vCPUs (Intel Xeon), summing to 50 s.", "Together these used 22 vCPU-minutes."]}}